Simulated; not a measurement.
{"formula": "Ba3BiFe2O8", "space_group": "P-3m1", "property": "lattice thermal conductivity", "of": {"temperature_K": 300}, "method": {"name": "harmonic phonons by finite displacements in r²SCAN+U", "program": "Our DFT code for the forces and phonopy 4.13 for the interpolation, with our own scripts for the force constants and sums", "known_error": "In our tests of r²SCAN, 11 of 136 crystals with a measured structure had an imaginary mode, and in 7 crystals whose lowest mode was at 20i to 73i cm⁻¹, VASP's lay within 9 cm⁻¹ of it."}, "notes": ["The vibrations are calculated without spin–orbit coupling, which can shift them with such heavy atoms.", "The remaining notes are on the crystal's structure and ground state.", "In our tests on oxides, the gap in r²SCAN with a U missed measured ones by 0.5 eV on average, and was about as often too wide as too narrow.", "r²SCAN+U can choose the wrong magnetic order, or give one to a crystal that really has none."], "caution": "Some of these results are doubtful; see the notes after them.", "values": {"conductivity_W_per_m_K": null}, "structure": {"cell": {"a": 5.978, "c": 7.561}, "sites": [["Ba", "1a", 0, 0, 0], ["Ba", "2d", "1/3", "2/3", 0.3421], ["Bi", "1b", 0, 0, 0.5], ["Fe", "2d", "1/3", "2/3", 0.7898], ["O", "2d", "1/3", "2/3", 0.0252], ["O", "6i", 0.1686, 0.8314, 0.6829]], "relaxed_in": "r²SCAN+U (U = 2.5 eV on Fe)", "starting_structure": "a calculated one from the Alexandria database"}, "ground_state": {"method": "r²SCAN+U", "program": "our DFT code", "energy_above_hull_meV_per_atom": 74, "magnetic_order": "antiferromagnetic"}, "notes_on_the_results": {"notes": ["No conductivity was calculated, since the Boltzmann equation needs every phonon to be real.", "There are imaginary modes at 4 of the 4 wavevectors that were calculated. The lowest calculated mode is 101i cm⁻¹ at Γ. It has 75% of its kinetic energy on O and 25% on Ba, and moves the atoms mostly perpendicular to c. O moves furthest. So the crystal would distort at 0 K, unless zero-point motion prevents it. Heat can make such a structure stable, which harmonic phonons can't show."]}, "run_times": {"this_property": ["Our DFT code, r²SCAN+U single point, 49 runs (spin-polarised): from 18 s (28 atoms, 72 k-points) to 1.9 min (56 atoms, 36 k-points) on 16 vCPUs, summing to 48 min.", "Our DFT code, PBEsol+U single point (28 atoms, 36 k-points, spin-polarised): 28 s on 4 vCPUs (Intel Xeon).", "Our DFT code, PBEsol+U single point, 2 runs (28 atoms, spin-polarised): 20 s (144 k-points) and 24 s (192 k-points) on 16 vCPUs (AMD EPYC).", "Our DFT code, PBEsol+U relaxation (28 atoms, 50 k-points, spin-polarised, 5 steps): 15 s on 16 vCPUs (AMD EPYC).", "Our DFT code, PBEsol+U single point with band energies, 2 runs (28 atoms, 144 k-points, spin-polarised): 18 s (bands at 13 k-points) and 31 s (bands at 52 k-points) on 16 vCPUs.", "Our DFT code, PBEsol+U DFPT permittivity and Born charges with their ground state (28 atoms, 54 k-points, further k-points of its own for the field's response, spin-polarised): 80 s on 16 vCPUs (AMD EPYC).", "phonopy, phonon spectrum and thermal properties from given force constants (14 atoms): 8 s on 4 vCPUs (Intel Xeon).", "phonopy, phonon density of states from given force constants (14 atoms): 4 s on 4 vCPUs (Intel Xeon).", "Together these used 14 vCPU-hours."]}}